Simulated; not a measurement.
{"material": "monolayer ZrS₂ on Au(111)", "family": "contacts to monolayer semiconductors", "design": {"channel": "ZrS2", "contact": "Au", "face": null}, "system": "monolayer ZrS₂ on Au(111)", "channel": "ZrS₂", "contact": "Au", "contact_structure": "fcc", "contact_face": "(111)", "method": "One unstrained sheet on a slab of the contact, relaxed in r²SCAN+rVV10 by our DFT code, with 0.1 eV of Gaussian smearing, from a structure that the learned potential PET-MAD had chosen and relaxed. The free sheet's HSE06 band edges, with spin–orbit shifts from r²SCAN in VASP, are placed by the electrostatic potential at the sheet's innermost atoms. The values are the cells' weighted mean.", "check_against_measurements": {"summary": "Against published spectra of 18 monolayers on clean conductors (such as those of Bruix et al.), hole barriers were 0.20 eV off (root mean square, and 0.64 at worst), and the change from one channel to another 0.13 eV off, while three monolayer transistors' electron barriers (Xing et al. and Liu et al.) were 0.16 to 0.63 eV under the calculated ones. The change from one contact to another is much less sure: in those spectra it was 0.23 eV off, no better than predicting no change (0.20), and in devices, mostly of thicker flakes that were calculated as one sheet, it was 0.34 eV off against 0.42, a gain that rests on one laboratory's series, with only 5 of 14 large calculated changes measured at half their size or more. One more measured contact gave no result, as its relaxation didn't settle. A later comparison, with one spectrum each of MoSSe, WSSe, PtTe₂, phosphorene, arsenene and PbI₂ (such as that of Sakano et al.), was worse: their hole barriers were 0.38 eV off (0.73 for phosphorene), and a change of channel 0.41 eV, against 0.73 for predicting none. Beyond those, only the dichalcogenides of Mo and W, PtSe₂, InSe and GaSe were compared. The other properties, the metallic compounds and most of the other contacts weren't.", "properties": {"electron barrier": {"bar": "missed, with an error of 0.23 eV in a change of contact in spectra, against 0.20 for predicting no change, though it met the bar in devices and, over all the spectra, for a change of channel", "least_change_taken_as_resolved": "0.45 eV"}, "hole barrier": {"bar": "missed, with an error of 0.23 eV in a change of contact in spectra, against 0.20 for predicting no change, though it met the bar in devices and, over all the spectra, for a change of channel", "least_change_taken_as_resolved": "0.45 eV"}}, "failed": {"a barrier's change between two contacts, against spectra": "an error in a change of 0.23 eV, against a bar of 0.40 and 0.20 for predicting no change, though it beat that against devices"}}, "limits": "This is an ideal, clean and static contact to an undoped sheet, unlike a metal that is evaporated straight onto one. The free sheet's edges are moved rigidly, which leaves out the contact's screening of the gap and the mixing of their states. Barriers read from transistors can be far lower. Only pure Fe, Co and Ni have spin, and no charge density wave is looked for, though a contact's free top layer can relax into one. The sheet can shift one thin slab's work function by up to about 0.3 eV.", "caution": "Some of these results are doubtful; see the notes after them.", "definitions": "The electron barrier is the sheet's conduction edge less the Fermi level, and the hole barrier the Fermi level less its valence edge. The spacing is between the two facing planes of atoms. The work of separation parts the two without letting either relax.", "free_sheet": {"structure": "1T", "lattice_A": [3.678, 3.678], "ionisation_energy_eV": 7.059, "electron_affinity_eV": 5.073}, "values": {"electron_barrier_eV": 0.324, "hole_barrier_eV": 1.662, "work_function_of_slab_underside_eV": 5.282, "vacuum_level_change_on_adding_sheet_eV": -0.006, "rigid_work_of_separation_J_per_m2": 0.621, "spacing_between_outer_planes_A": 2.671}, "cells": [{"contact_thickness": "4 planes", "contact_strains": [-0.0018, -0.0018], "area_A2": 152.31, "weight": 0.5, "values": {"electron_barrier_eV": 0.297, "hole_barrier_eV": 1.689, "work_function_of_slab_underside_eV": 5.291, "vacuum_level_change_on_adding_sheet_eV": -0.036, "rigid_work_of_separation_J_per_m2": 0.596, "spacing_between_outer_planes_A": 2.666}, "largest_force_eV_per_A": 0.02, "structure_from_learned_potential": {"cell_A": [[-3.678, 12.741, 0.0], [-9.195, -9.556, 0.0], [0.0, 0.0, 27.124]], "symbols": ["Zr", "S", "S", "Zr", "S", "S", "Zr", "S", "S", "Zr", "S", "S", "Zr", "S", "S", "Zr", "S", "S", "Zr", "S", "S", "Zr", "S", "S", "Zr", "S", "S", "Zr", "S", "S", "Zr", "S", "S", "Zr", "S", "S", "Zr", "S", "S", "Au", "Au", "Au", "Au", "Au", "Au", "Au", "Au", "Au", "Au", "Au", "Au", "Au", "Au", "Au", "Au", "Au", "Au", "Au", "Au", "Au", "Au", "Au", "Au", "Au", "Au", "Au", "Au", "Au", "Au", "Au", "Au", "Au", "Au", "Au", "Au", "Au", "Au", "Au", "Au", "Au", "Au", "Au", "Au", "Au", "Au", "Au", "Au", "Au", "Au", "Au", "Au", "Au", "Au", "Au", "Au", "Au", "Au", "Au", "Au", "Au", "Au", "Au", "Au", "Au", "Au", "Au", "Au", "Au", "Au", "Au", "Au", "Au", "Au", "Au", "Au", "Au", "Au", "Au", "Au", "Au", "Au", "Au", "Au"], "positions_A": [[-15.78, -4.01, 18.626], [-15.791, -1.873, 20.032], [-13.944, -2.939, 17.149], [-17.627, -0.823, 18.592], [-17.606, 1.291, 20.04], [-15.772, 0.243, 17.139], [-19.47, 2.366, 18.672], [-19.441, 4.488, 20.098], [-17.662, 3.429, 17.158], [-13.94, -0.815, 18.623], [-13.969, 1.304, 20.056], [-12.068, 0.262, 17.182], [-15.786, 2.37, 18.597], [-15.779, 4.483, 20.038], [-13.906, 3.416, 17.156], [-17.627, 5.549, 18.634], [-17.617, 7.681, 20.048], [-15.793, 6.609, 17.155], [-12.101, 2.366, 18.68], [-12.116, 4.507, 20.073], [-10.247, 3.402, 17.194], [-13.944, 5.55, 18.612], [-13.946, 7.675, 20.037], [-12.087, 6.602, 17.157], [-15.782, 8.739, 18.613], [-15.804, 10.85, 20.068], [-13.942, 9.846, 17.166], [-8.428, 2.362, 18.708], [-8.416, 4.513, 20.087], [-6.621, 3.399, 17.174], [-10.264, 5.542, 18.653], [-10.259, 7.69, 20.041], [-8.433, 6.582, 17.15], [-12.109, 8.735, 18.615], [-12.101, 10.839, 20.086], [-10.286, 9.829, 17.151], [-13.944, 11.928, 18.696], [-13.953, 14.049, 20.124], [-12.122, 13.001, 17.204], [-0.006, -0.002, 14.32], [-1.312, 2.58, 14.29], [-2.882, 0.162, 14.292], [-4.45, -2.265, 14.287], [-6.038, -4.694, 14.287], [-7.626, -7.126, 14.309], [-2.611, 5.158, 14.295], [-4.191, 2.752, 14.302], [-5.755, 0.324, 14.326], [-7.33, -2.119, 14.318], [-8.921, -4.555, 14.295], [-3.928, 7.729, 14.303], [-5.506, 5.323, 14.299], [-7.083, 2.908, 14.344], [-8.648, 0.458, 14.364], [-10.223, -1.987, 14.329], [-5.246, 10.31, 14.298], [-6.824, 7.894, 14.284], [-8.41, 5.48, 14.317], [-9.987, 3.04, 14.357], [-11.551, 0.592, 14.35], [-11.472, 2.275, 11.891], [-9.108, -7.888, 11.891], [-1.489, -0.758, 11.891], [-3.065, -3.185, 11.891], [-8.32, 7.129, 11.891], [-9.896, 4.702, 11.891], [-1.226, 4.247, 11.891], [-2.802, 1.82, 11.891], [-4.379, -0.607, 11.891], [-5.955, -3.034, 11.891], [-7.531, -5.461, 11.891], [-2.54, 6.826, 11.891], [-4.116, 4.399, 11.891], [-5.692, 1.972, 11.891], [-7.269, -0.455, 11.891], [-8.845, -2.882, 11.891], [-3.853, 9.404, 11.891], [-5.43, 6.977, 11.891], [-7.006, 4.55, 11.891], [-8.582, 2.124, 11.891], [-10.159, -0.303, 11.891], [-10.071, 1.365, 9.468], [-11.385, 3.944, 9.468], [-3.766, 11.073, 9.468], [-5.342, 8.646, 9.468], [-6.918, 6.219, 9.468], [-8.495, 3.792, 9.468], [-9.02, -6.219, 9.468], [-1.401, 0.91, 9.468], [-2.978, -1.517, 9.468], [-4.554, -3.944, 9.468], [-9.808, 6.371, 9.468], [-10.334, -3.64, 9.468], [-2.715, 3.489, 9.468], [-4.291, 1.062, 9.468], [-5.868, -1.365, 9.468], [-7.444, -3.792, 9.468], [-2.452, 8.494, 9.468], [-4.028, 6.067, 9.468], [-5.605, 3.64, 9.468], [-7.181, 1.214, 9.468], [-8.757, -1.214, 9.468], [-8.67, 0.455, 7.0], [-9.984, 3.034, 7.0], [-11.56, 0.607, 7.0], [-3.941, 7.736, 7.0], [-5.517, 5.309, 7.0], [-7.094, 2.882, 7.0], [-7.619, -7.129, 7.0], [-3.678, 12.741, 7.0], [-5.254, 10.314, 7.0], [-6.831, 7.888, 7.0], [-8.407, 5.461, 7.0], [-8.933, -4.55, 7.0], [-1.314, 2.579, 7.0], [-2.89, 0.152, 7.0], [-4.466, -2.275, 7.0], [-6.043, -4.702, 7.0], [-10.246, -1.972, 7.0], [-2.627, 5.157, 7.0], [-4.204, 2.73, 7.0], [-5.78, 0.303, 7.0], [-7.356, -2.124, 7.0]]}, "structure_after_dft": {"cell_A": [[-3.678, 12.741, 0.0], [-9.195, -9.556, 0.0], [0.0, 0.0, 27.124]], "symbols": ["Zr", "S", "S", "Zr", "S", "S", "Zr", "S", "S", "Zr", "S", "S", "Zr", "S", "S", "Zr", "S", "S", "Zr", "S", "S", "Zr", "S", "S", "Zr", "S", "S", "Zr", "S", "S", "Zr", "S", "S", "Zr", "S", "S", "Zr", "S", "S", "Au", "Au", "Au", "Au", "Au", "Au", "Au", "Au", "Au", "Au", "Au", "Au", "Au", "Au", "Au", "Au", "Au", "Au", "Au", "Au", "Au", "Au", "Au", "Au", "Au", "Au", "Au", "Au", "Au", "Au", "Au", "Au", "Au", "Au", "Au", "Au", "Au", "Au", "Au", "Au", "Au", "Au", "Au", "Au", "Au", "Au", "Au", "Au", "Au", "Au", "Au", "Au", "Au", "Au", "Au", "Au", "Au", "Au", "Au", "Au", "Au", "Au", "Au", "Au", "Au", "Au", "Au", "Au", "Au", "Au", "Au", "Au", "Au", "Au", "Au", "Au", "Au", "Au", "Au", "Au", "Au", "Au", "Au", "Au"], "positions_A": [[-15.777, -4.012, 18.441], [-15.795, -1.867, 19.834], [-13.928, -2.944, 16.964], [-17.624, -0.818, 18.384], [-17.607, 1.284, 19.845], [-15.759, 0.261, 16.94], [-19.471, 2.373, 18.481], [-19.446, 4.483, 19.923], [-17.662, 3.444, 16.972], [-13.934, -0.811, 18.434], [-13.963, 1.302, 19.873], [-12.057, 0.272, 16.986], [-15.78, 2.378, 18.42], [-15.778, 4.478, 19.874], [-13.901, 3.431, 16.975], [-17.624, 5.551, 18.466], [-17.623, 7.684, 19.881], [-15.79, 6.611, 16.983], [-12.094, 2.373, 18.499], [-12.101, 4.505, 19.903], [-10.244, 3.398, 16.999], [-13.939, 5.555, 18.45], [-13.94, 7.681, 19.878], [-12.095, 6.601, 16.975], [-15.78, 8.741, 18.448], [-15.804, 10.862, 19.892], [-13.945, 9.845, 16.982], [-8.426, 2.364, 18.525], [-8.414, 4.513, 19.905], [-6.616, 3.392, 16.986], [-10.261, 5.547, 18.466], [-10.245, 7.694, 19.85], [-8.431, 6.566, 16.951], [-12.111, 8.742, 18.442], [-12.098, 10.848, 19.908], [-10.304, 9.835, 16.955], [-13.942, 11.933, 18.511], [-13.949, 14.05, 19.947], [-12.125, 13.007, 17.004], [-0.023, 0.0, 14.33], [-1.318, 2.582, 14.282], [-2.886, 0.155, 14.278], [-4.456, -2.274, 14.263], [-6.041, -4.698, 14.265], [-7.636, -7.118, 14.31], [-2.622, 5.151, 14.283], [-4.189, 2.744, 14.298], [-5.752, 0.315, 14.332], [-7.333, -2.13, 14.322], [-8.928, -4.556, 14.285], [-3.942, 7.721, 14.296], [-5.512, 5.32, 14.289], [-7.08, 2.909, 14.357], [-8.652, 0.452, 14.369], [-10.235, -1.999, 14.343], [-5.26, 10.305, 14.287], [-6.83, 7.89, 14.255], [-8.416, 5.482, 14.316], [-10.001, 3.047, 14.366], [-11.57, 0.586, 14.359], [-11.472, 2.275, 11.93], [-9.108, -7.888, 11.93], [-1.489, -0.758, 11.93], [-3.065, -3.185, 11.93], [-8.32, 7.129, 11.93], [-9.896, 4.702, 11.93], [-1.226, 4.247, 11.93], [-2.802, 1.82, 11.93], [-4.379, -0.607, 11.93], [-5.955, -3.034, 11.93], [-7.531, -5.461, 11.93], [-2.54, 6.826, 11.93], [-4.116, 4.399, 11.93], [-5.692, 1.972, 11.93], [-7.269, -0.455, 11.93], [-8.845, -2.882, 11.93], [-3.853, 9.404, 11.93], [-5.43, 6.977, 11.93], [-7.006, 4.55, 11.93], [-8.582, 2.124, 11.93], [-10.159, -0.303, 11.93], [-10.071, 1.365, 9.579], [-11.385, 3.944, 9.579], [-3.766, 11.073, 9.579], [-5.342, 8.646, 9.579], [-6.918, 6.219, 9.579], [-8.495, 3.792, 9.579], [-9.02, -6.219, 9.579], [-1.401, 0.91, 9.579], [-2.978, -1.517, 9.579], [-4.554, -3.944, 9.579], [-9.808, 6.371, 9.579], [-10.334, -3.64, 9.579], [-2.715, 3.489, 9.579], [-4.291, 1.062, 9.579], [-5.868, -1.365, 9.579], [-7.444, -3.792, 9.579], [-2.452, 8.494, 9.579], [-4.028, 6.067, 9.579], [-5.605, 3.64, 9.579], [-7.181, 1.214, 9.579], [-8.757, -1.214, 9.579], [-8.67, 0.455, 7.182], [-9.984, 3.034, 7.182], [-11.56, 0.607, 7.182], [-3.941, 7.736, 7.182], [-5.517, 5.309, 7.182], [-7.094, 2.882, 7.182], [-7.619, -7.129, 7.182], [-3.678, 12.741, 7.182], [-5.254, 10.314, 7.182], [-6.831, 7.888, 7.182], [-8.407, 5.461, 7.182], [-8.933, -4.55, 7.182], [-1.314, 2.579, 7.182], [-2.89, 0.152, 7.182], [-4.466, -2.275, 7.182], [-6.043, -4.702, 7.182], [-10.246, -1.972, 7.182], [-2.627, 5.157, 7.182], [-4.204, 2.73, 7.182], [-5.78, 0.303, 7.182], [-7.356, -2.124, 7.182]]}}, {"contact_thickness": "5 planes", "contact_strains": [-0.0018, -0.0018], "area_A2": 152.31, "weight": 0.5, "values": {"electron_barrier_eV": 0.351, "hole_barrier_eV": 1.635, "work_function_of_slab_underside_eV": 5.273, "vacuum_level_change_on_adding_sheet_eV": 0.024, "rigid_work_of_separation_J_per_m2": 0.645, "spacing_between_outer_planes_A": 2.675}, "largest_force_eV_per_A": 0.015, "structure_from_learned_potential": {"cell_A": [[-3.678, 12.741, 0.0], [-9.195, -9.556, 0.0], [0.0, 0.0, 29.539]], "symbols": ["Zr", "S", "S", "Zr", "S", "S", "Zr", "S", "S", "Zr", "S", "S", "Zr", "S", "S", "Zr", "S", "S", "Zr", "S", "S", "Zr", "S", "S", "Zr", "S", "S", "Zr", "S", "S", "Zr", "S", "S", "Zr", "S", "S", "Zr", "S", "S", "Au", "Au", "Au", "Au", "Au", "Au", "Au", "Au", "Au", "Au", "Au", "Au", "Au", "Au", "Au", "Au", "Au", "Au", "Au", "Au", "Au", "Au", "Au", "Au", "Au", "Au", "Au", "Au", "Au", "Au", "Au", "Au", "Au", "Au", "Au", "Au", "Au", "Au", "Au", "Au", "Au", "Au", "Au", "Au", "Au", "Au", "Au", "Au", "Au", "Au", "Au", "Au", "Au", "Au", "Au", "Au", "Au", "Au", "Au", "Au", "Au", "Au", "Au", "Au", "Au", "Au", "Au", "Au", "Au", "Au", "Au", "Au", "Au", "Au", "Au", "Au", "Au", "Au", "Au", "Au", "Au", "Au", "Au", "Au", "Au", "Au", "Au", "Au", "Au", "Au", "Au", "Au", "Au", "Au", "Au", "Au", "Au", "Au", "Au", "Au", "Au", "Au", "Au", "Au", "Au"], "positions_A": [[-12.184, -0.837, 21.069], [-12.164, 1.278, 22.512], [-10.35, 0.232, 19.594], [-14.021, 2.347, 21.128], [-14.003, 4.48, 22.536], [-12.21, 3.4, 19.61], [-15.849, 5.527, 21.119], [-15.851, 7.675, 22.5], [-14.025, 6.563, 19.605], [-10.342, 2.348, 21.068], [-10.331, 4.473, 22.494], [-8.497, 3.406, 19.602], [-12.178, 5.528, 21.082], [-12.174, 7.666, 22.488], [-10.347, 6.593, 19.599], [-14.014, 8.713, 21.058], [-14.012, 10.844, 22.479], [-12.17, 9.783, 19.593], [-8.499, 5.535, 21.061], [-8.505, 7.658, 22.494], [-6.659, 6.615, 19.6], [-10.334, 8.724, 21.061], [-10.354, 10.842, 22.5], [-8.481, 9.814, 19.606], [-12.174, 11.91, 21.054], [-12.177, 14.028, 22.487], [-10.3, 12.967, 19.601], [-4.82, 5.53, 21.056], [-4.817, 7.652, 22.494], [-2.983, 6.596, 19.593], [-6.662, 8.726, 21.088], [-6.662, 10.835, 22.539], [-4.838, 9.811, 19.609], [-8.493, 11.91, 21.12], [-8.508, 14.04, 22.529], [-6.652, 12.963, 19.632], [-10.332, 15.09, 21.07], [-10.335, 17.219, 22.486], [-8.47, 16.128, 19.603], [0.021, 0.022, 16.773], [-1.31, 2.602, 16.766], [-2.884, 0.159, 16.797], [-4.453, -2.289, 16.77], [-6.028, -4.705, 16.727], [-7.604, -7.111, 16.735], [-2.626, 5.168, 16.725], [-4.215, 2.738, 16.76], [-5.785, 0.296, 16.762], [-7.35, -2.128, 16.727], [-8.924, -4.54, 16.722], [-3.927, 7.738, 16.726], [-5.516, 5.31, 16.724], [-7.098, 2.886, 16.729], [-8.665, 0.46, 16.721], [-10.237, -1.965, 16.713], [-5.23, 10.314, 16.776], [-6.814, 7.878, 16.737], [-8.398, 5.464, 16.721], [-9.972, 3.049, 16.729], [-11.539, 0.617, 16.734], [-11.472, 2.275, 14.315], [-9.108, -7.888, 14.315], [-1.489, -0.758, 14.315], [-3.065, -3.185, 14.315], [-8.32, 7.129, 14.315], [-9.896, 4.702, 14.315], [-1.226, 4.247, 14.315], [-2.802, 1.82, 14.315], [-4.379, -0.607, 14.315], [-5.955, -3.034, 14.315], [-7.531, -5.461, 14.315], [-2.54, 6.826, 14.315], [-4.116, 4.399, 14.315], [-5.692, 1.972, 14.315], [-7.269, -0.455, 14.315], [-8.845, -2.882, 14.315], [-3.853, 9.404, 14.315], [-5.43, 6.977, 14.315], [-7.006, 4.55, 14.315], [-8.582, 2.124, 14.315], [-10.159, -0.303, 14.315], [-10.071, 1.365, 11.899], [-11.385, 3.944, 11.899], [-3.766, 11.073, 11.899], [-5.342, 8.646, 11.899], [-6.918, 6.219, 11.899], [-8.495, 3.792, 11.899], [-9.02, -6.219, 11.899], [-1.401, 0.91, 11.899], [-2.978, -1.517, 11.899], [-4.554, -3.944, 11.899], [-9.808, 6.371, 11.899], [-10.334, -3.64, 11.899], [-2.715, 3.489, 11.899], [-4.291, 1.062, 11.899], [-5.868, -1.365, 11.899], [-7.444, -3.792, 11.899], [-2.452, 8.494, 11.899], [-4.028, 6.067, 11.899], [-5.605, 3.64, 11.899], [-7.181, 1.214, 11.899], [-8.757, -1.214, 11.899], [-8.67, 0.455, 9.473], [-9.984, 3.034, 9.473], [-11.56, 0.607, 9.473], [-3.941, 7.736, 9.473], [-5.517, 5.309, 9.473], [-7.094, 2.882, 9.473], [-7.619, -7.129, 9.473], [-3.678, 12.741, 9.473], [-5.254, 10.314, 9.473], [-6.831, 7.888, 9.473], [-8.407, 5.461, 9.473], [-8.933, -4.55, 9.473], [-1.314, 2.579, 9.473], [-2.89, 0.152, 9.473], [-4.466, -2.275, 9.473], [-6.043, -4.702, 9.473], [-10.246, -1.972, 9.473], [-2.627, 5.157, 9.473], [-4.204, 2.73, 9.473], [-5.78, 0.303, 9.473], [-7.356, -2.124, 9.473], [-7.269, -0.455, 7.0], [-8.582, 2.124, 7.0], [-10.159, -0.303, 7.0], [-2.54, 6.826, 7.0], [-4.116, 4.399, 7.0], [-5.692, 1.972, 7.0], [-9.896, 4.702, 7.0], [-11.472, 2.275, 7.0], [-3.853, 9.404, 7.0], [-5.43, 6.977, 7.0], [-7.006, 4.55, 7.0], [-7.531, -5.461, 7.0], [-9.108, -7.888, 7.0], [-1.489, -0.758, 7.0], [-3.065, -3.185, 7.0], [-8.32, 7.129, 7.0], [-8.845, -2.882, 7.0], [-1.226, 4.247, 7.0], [-2.802, 1.82, 7.0], [-4.379, -0.607, 7.0], [-5.955, -3.034, 7.0]]}, "structure_after_dft": {"cell_A": [[-3.678, 12.741, 0.0], [-9.195, -9.556, 0.0], [0.0, 0.0, 29.539]], "symbols": ["Zr", "S", "S", "Zr", "S", "S", "Zr", "S", "S", "Zr", "S", "S", "Zr", "S", "S", "Zr", "S", "S", "Zr", "S", "S", "Zr", "S", "S", "Zr", "S", "S", "Zr", "S", "S", "Zr", "S", "S", "Zr", "S", "S", "Zr", "S", "S", "Au", "Au", "Au", "Au", "Au", "Au", "Au", "Au", "Au", "Au", "Au", "Au", "Au", "Au", "Au", "Au", "Au", "Au", "Au", "Au", "Au", "Au", "Au", "Au", "Au", "Au", "Au", "Au", "Au", "Au", "Au", "Au", "Au", "Au", "Au", "Au", "Au", "Au", "Au", "Au", "Au", "Au", "Au", "Au", "Au", "Au", "Au", "Au", "Au", "Au", "Au", "Au", "Au", "Au", "Au", "Au", "Au", "Au", "Au", "Au", "Au", "Au", "Au", "Au", "Au", "Au", "Au", "Au", "Au", "Au", "Au", "Au", "Au", "Au", "Au", "Au", "Au", "Au", "Au", "Au", "Au", "Au", "Au", "Au", "Au", "Au", "Au", "Au", "Au", "Au", "Au", "Au", "Au", "Au", "Au", "Au", "Au", "Au", "Au", "Au", "Au", "Au", "Au", "Au", "Au"], "positions_A": [[-12.186, -0.831, 20.839], [-12.157, 1.266, 22.302], [-10.359, 0.251, 19.357], [-14.022, 2.352, 20.933], [-14.0, 4.485, 22.341], [-12.221, 3.4, 19.399], [-15.848, 5.525, 20.916], [-15.837, 7.687, 22.277], [-14.026, 6.537, 19.379], [-10.343, 2.354, 20.857], [-10.329, 4.471, 22.29], [-8.493, 3.408, 19.384], [-12.176, 5.527, 20.877], [-12.182, 7.678, 22.262], [-10.343, 6.586, 19.38], [-14.012, 8.713, 20.81], [-14.008, 10.839, 22.233], [-12.149, 9.783, 19.346], [-8.496, 5.537, 20.851], [-8.51, 7.658, 22.289], [-6.663, 6.622, 19.384], [-10.327, 8.725, 20.843], [-10.367, 10.843, 22.281], [-8.468, 9.825, 19.395], [-12.17, 11.915, 20.815], [-12.18, 14.015, 22.268], [-10.277, 12.978, 19.38], [-4.82, 5.53, 20.842], [-4.804, 7.651, 22.28], [-2.999, 6.593, 19.352], [-6.66, 8.729, 20.889], [-6.663, 10.834, 22.349], [-4.855, 9.825, 19.396], [-8.488, 11.914, 20.922], [-8.508, 14.042, 22.334], [-6.649, 12.96, 19.424], [-10.328, 15.093, 20.867], [-10.331, 17.222, 22.281], [-8.468, 16.117, 19.388], [0.024, 0.02, 16.756], [-1.32, 2.604, 16.746], [-2.896, 0.154, 16.768], [-4.467, -2.306, 16.753], [-6.041, -4.714, 16.685], [-7.609, -7.113, 16.702], [-2.636, 5.168, 16.679], [-4.232, 2.743, 16.745], [-5.803, 0.291, 16.745], [-7.363, -2.139, 16.684], [-8.936, -4.545, 16.668], [-3.93, 7.733, 16.683], [-5.524, 5.31, 16.679], [-7.109, 2.884, 16.693], [-8.672, 0.451, 16.671], [-10.244, -1.972, 16.646], [-5.231, 10.303, 16.756], [-6.821, 7.866, 16.711], [-8.405, 5.46, 16.675], [-9.973, 3.043, 16.689], [-11.539, 0.61, 16.701], [-11.472, 2.275, 14.325], [-9.108, -7.888, 14.325], [-1.489, -0.758, 14.325], [-3.065, -3.185, 14.325], [-8.32, 7.129, 14.325], [-9.896, 4.702, 14.325], [-1.226, 4.247, 14.325], [-2.802, 1.82, 14.325], [-4.379, -0.607, 14.325], [-5.955, -3.034, 14.325], [-7.531, -5.461, 14.325], [-2.54, 6.826, 14.325], [-4.116, 4.399, 14.325], [-5.692, 1.972, 14.325], [-7.269, -0.455, 14.325], [-8.845, -2.882, 14.325], [-3.853, 9.404, 14.325], [-5.43, 6.977, 14.325], [-7.006, 4.55, 14.325], [-8.582, 2.124, 14.325], [-10.159, -0.303, 14.325], [-10.071, 1.365, 11.969], [-11.385, 3.944, 11.969], [-3.766, 11.073, 11.969], [-5.342, 8.646, 11.969], [-6.918, 6.219, 11.969], [-8.495, 3.792, 11.969], [-9.02, -6.219, 11.969], [-1.401, 0.91, 11.969], [-2.978, -1.517, 11.969], [-4.554, -3.944, 11.969], [-9.808, 6.371, 11.969], [-10.334, -3.64, 11.969], [-2.715, 3.489, 11.969], [-4.291, 1.062, 11.969], [-5.868, -1.365, 11.969], [-7.444, -3.792, 11.969], [-2.452, 8.494, 11.969], [-4.028, 6.067, 11.969], [-5.605, 3.64, 11.969], [-7.181, 1.214, 11.969], [-8.757, -1.214, 11.969], [-8.67, 0.455, 9.611], [-9.984, 3.034, 9.611], [-11.56, 0.607, 9.611], [-3.941, 7.736, 9.611], [-5.517, 5.309, 9.611], [-7.094, 2.882, 9.611], [-7.619, -7.129, 9.611], [-3.678, 12.741, 9.611], [-5.254, 10.314, 9.611], [-6.831, 7.888, 9.611], [-8.407, 5.461, 9.611], [-8.933, -4.55, 9.611], [-1.314, 2.579, 9.611], [-2.89, 0.152, 9.611], [-4.466, -2.275, 9.611], [-6.043, -4.702, 9.611], [-10.246, -1.972, 9.611], [-2.627, 5.157, 9.611], [-4.204, 2.73, 9.611], [-5.78, 0.303, 9.611], [-7.356, -2.124, 9.611], [-7.269, -0.455, 7.211], [-8.582, 2.124, 7.211], [-10.159, -0.303, 7.211], [-2.54, 6.826, 7.211], [-4.116, 4.399, 7.211], [-5.692, 1.972, 7.211], [-9.896, 4.702, 7.211], [-11.472, 2.275, 7.211], [-3.853, 9.404, 7.211], [-5.43, 6.977, 7.211], [-7.006, 4.55, 7.211], [-7.531, -5.461, 7.211], [-9.108, -7.888, 7.211], [-1.489, -0.758, 7.211], [-3.065, -3.185, 7.211], [-8.32, 7.129, 7.211], [-8.845, -2.882, 7.211], [-1.226, 4.247, 7.211], [-2.802, 1.82, 7.211], [-4.379, -0.607, 7.211], [-5.955, -3.034, 7.211]]}}], "notes_on_the_results": {"known_limit": "For monolayer ZrS₂ on Au(111), the barriers depend on where in the sheet its HSE06 edges are lined up. If r²SCAN+rVV10's potential is read at the face that is away from the contact, in place of the innermost atoms, the electron barrier is about 0.14 eV lower, and the hole barrier as much higher, which is 7% of the sheet's gap. Which reading is the better is untested here, so that is an uncertainty, and not a correction. Both come from the same runs of our DFT code, and differ because the contact doesn't shift the potential evenly through the sheet."}, "run_times": ["starting structure from the learned potential PET-MAD, 2 runs (123 to 144 atoms): 39 to 51 s each on 16 vCPUs (AMD EPYC, Intel Xeon).", "r²SCAN+rVV10 relaxation in our DFT code, 2 runs (123 to 144 atoms): 899 to 1,420 s each on 60 vCPUs (Intel Xeon).", "r²SCAN+rVV10 single point in our DFT code, 2 runs (123 to 144 atoms): 444 to 456 s each on 60 vCPUs (Intel Xeon).", "r²SCAN+rVV10 single points on the whole and its two parts in our DFT code, 2 runs (123 to 144 atoms): 266 to 353 s each on 60 vCPUs (Intel Xeon)."]}